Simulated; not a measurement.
{"formula": "Pb4ZrTi3O12", "space_group": "I4mm", "property": "large polarons", "method": {"name": "r²SCAN, by Fröhlich's model and Feynman's solution of it, from the band masses, the Born charges and the vibrations at Γ", "program": "dft", "known_error": "In our tests on six simple semiconductors and halides, the electrons' coupling lay within 20% of the value that follows from measurements in five (listed by Devreese, arXiv:cond-mat/0004497) and was half of it in CuCl (whose measured phonon we took from memory), and holes, edges of d or f bands and compounds of Pb, Bi or Po weren't tested."}, "notes": ["Spin–orbit coupling is left out. Where an edge is made of the levels of Pb, other than s levels, it can change that carrier's mass severalfold, and the other values change with the mass.", "Masses are in electron masses, at the polar phonons' energy from each band edge, and α is the Fröhlich coupling. The model leaves out short-range forces, which can trap a carrier whatever its α.", "The remaining notes are on the crystal's structure and ground state.", "The gap in r²SCAN is typically 20 to 30% too narrow, by our tests."], "values": {"electron_frohlich_coupling": 3.03, "electron_polaron_binding_meV": 189, "electron_polaron_mass_m_e": null, "hole_frohlich_coupling": 1.85, "hole_polaron_binding_meV": 114, "hole_polaron_mass_m_e": 0.87, "mean_longitudinal_polar_phonon_meV": 61}, "structure": {"cell": {"a": 7.869, "c": 8.669}, "sites": [["Pb", "8c", 0.241, 0.241, 0], ["Zr", "2a", 0, 0, 0.2853], ["Ti", "2a", 0, 0, 0.7703], ["Ti", "4b", 0, 0.5, 0.2744], ["O", "2a", 0, 0, 0.0594], ["O", "2a", 0, 0, 0.5675], ["O", "4b", 0, 0.5, 0.0734], ["O", "8d", 0.2482, 0, 0.8185], ["O", "8d", 0.2601, 0, 0.3261]], "relaxed_in": "r²SCAN", "starting_structure": "an ordered model of a disordered alloy, made by putting other elements into a structure from the Materials Project or the Crystallography Open Database and relaxing it with the learned potential PET-OMat"}, "ground_state": {"method": "r²SCAN", "program": "dft", "energy_above_hull_meV_per_atom": 17, "magnetic_order": "none"}, "notes_on_the_results": {"notes": ["ε∞ is 5.93 and ε₀ is 72.6, and 1/ε∞ − 1/ε₀, as a mean over directions, is 0.152. The longitudinal polar modes that screen most lie between 33 and 97 meV.", "Electrons: the conductivity mass is 1.1, and α uses ⟨√m⟩² = 1.7. Summed over the polar modes, α is 3.03, and with a mean phonon of 60 meV the length √(ħ/2mω) is 6.1 Å. The polaron is bound by 189 meV, and its mass is 3.3. With the band's anisotropy, the coupling adds to the polaron's mass, to first order, as α = 4.45 would in a round band. By direction and band, the masses run from about 0.71 to 530 or more, so one mass stands for them only roughly. Many carriers would lie further from the edge than the band was followed, so the conductivity mass and the polaron's mass are rough. The band is no ellipsoid, and by a rough estimate its warping could change the polaron's mass by over a fifth. So the polaron's mass counts as no value.", "Holes: the conductivity mass is 0.60, and α uses ⟨√m⟩² = 0.61, over 2 bands. Summed over the polar modes, α is 1.85, and with a mean phonon of 60 meV the length √(ħ/2mω) is 10.2 Å. The polaron is bound by 114 meV, and its mass is 0.87. The bands' mixing, which is left out, would make the polaron heavier. By direction and band, the masses run from about 0.33 to 1.2 or more, so one mass stands for them only roughly.", "Each band within 0.12 eV of an edge is calculated out to 0.4 Å⁻¹ from it, and interpolated smoothly between the calculated directions. The conductivity mass is from the carriers' mean squared speed in those bands, by Boltzmann's weights. Their kT is set to two fifths of the phonons' energy, so that a parabolic band's current would be carried at that energy.", "For the coupling and the range of masses, a band is taken as a parabola in each direction, which understates α and the polaron's mass where it flattens further out. Where it doesn't reach the phonons' energy, the parabola is fitted where it comes nearest to that, and is rough. In the coupling, a split-off band counts by its Boltzmann factor at 300 K, or is left out if it's over 0.04 eV away and flat in some direction. A polaron's mass is the conductivity mass times the factor that Feynman's whole solution gives for the ellipsoid that best fits its band."]}, "run_times": {"this_property": ["r²SCAN DFPT Γ-point phonons, permittivity and Born charges with their ground state (20 atoms, 75 k-points, 75-point k-mesh for the density and further k-points of its own for the field's response): 69 s on 16 vCPUs (AMD EPYC).", "r²SCAN DFPT Γ-point phonons with their ground state (20 atoms, 6×6×6 k-mesh): 2.3 min on 16 vCPUs (AMD EPYC).", "r²SCAN single point with band energies (20 atoms, 32 k-points, bands at 49 k-points): 18 s on 16 vCPUs (Intel Xeon).", "r²SCAN single point with band energies (20 atoms, 32 k-points, bands at 169 k-points): 97 s on 4 vCPUs (Intel Xeon).", "Together these used 67 vCPU-minutes."]}}